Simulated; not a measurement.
{"formula": "LiPaGeS4", "space_group": "Imma", "property": "Bader charges", "method": {"name": "r²SCAN, with Bader's analysis of the density", "program": "our DFT code", "known_error": "In our tests on over 100 crystals, our DFT code's and VASP's mean charges of an element differed by 0.01 e in the median, and by about 0.3 e at most, in perchlorates, where our DFT code's match a calculation with all the electrons."}, "notes": ["Sites are numbered by element in the order of the structure's list, and are given only where an element's atoms differ by 0.05 e or more.", "A Bader charge is not an oxidation state: in a salt it's usually smaller, and in an alloy it also counts how the atoms share the space.", "Our own script averages the atoms' charges, and gives any maximum of the density on a bond between two like atoms of a non-metal or metalloid to those atoms.", "The values leave out spin–orbit coupling.", "The remaining notes are on the crystal's structure and ground state.", "Few compounds of Pa have been made, so a missing competing phase is likelier than usual.", "With spin–orbit coupling a gap in r²SCAN is usually too narrow, so it needn't be nearer the real one than the gap without."], "values": {"mean_charges_e": {"Li": 0.91, "Pa": 2.34, "Ge": 0.95, "S": -1.05}, "charges_of_unlike_sites_e": {"S1": -1.02, "S2": -1.08}, "mean_basin_volumes_Å3": {"Li": 4.3, "Pa": 18.9, "Ge": 16.5, "S": 32.3}}, "structure": {"cell": {"a": 7.588, "b": 8.092, "c": 11.046}, "sites": [["Li", "4e", 0, 0.25, 0.6427], ["Pa", "4a", 0, 0, 0], ["Ge", "4c", 0.25, 0.25, 0.25], ["S", "8h", 0, 0.0152, 0.2332], ["S", "8i", 0.2343, 0.25, 0.0061]], "relaxed_in": "r²SCAN", "starting_structure": "a calculated one from the Alexandria database"}, "ground_state": {"method": "r²SCAN", "program": "our DFT code", "energy_above_hull_meV_per_atom": 52, "magnetic_order": "none"}, "notes_on_the_results": {"notes": ["The remaining notes are on the crystal's structure and ground state.", "At its size, the gap in r²SCAN is typically 20 to 40% too narrow, by our tests, and can be under half the real one."]}, "run_times": {"this_property": ["Our DFT code, r²SCAN single point with Bader charges (14 atoms, 5×5×5 k-mesh): 64 s on 4 vCPUs (Intel Xeon)."]}}